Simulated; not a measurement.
{"formula": "AgIn(SeO4)2", "space_group": "R-3", "property": "large polarons", "method": {"name": "r²SCAN, by Fröhlich's model and Feynman's solution of it, from the band masses, the Born charges and the vibrations at Γ", "program": "dft", "known_error": "In our tests on six simple semiconductors and halides, the electrons' coupling lay within 20% of the value that follows from measurements in five (listed by Devreese, arXiv:cond-mat/0004497) and was half of it in CuCl (whose measured phonon we took from memory), and holes, edges of d or f bands and compounds of Pb, Bi or Po weren't tested."}, "notes": ["The remaining notes are on the crystal's structure and ground state.", "r²SCAN puts Cu's and Ag's filled d levels too high, so such a compound's gap is typically 0.8 to 1.5 eV too narrow, and can close."], "caution": "Some of these results are doubtful; see the notes after them.", "structure": {"cell": {"a": 5.011, "c": 22.029}, "sites": [["Ag", "3a", 0, 0, 0], ["In", "3b", 0, 0, 0.5], ["Se", "6c", 0, 0, 0.2508], ["O", "6c", 0, 0, 0.3241], ["O", "18f", -0.001, 0.3107, 0.225]], "relaxed_in": "r²SCAN", "starting_structure": "a calculated one from the Alexandria database"}, "values": {"electron_frohlich_coupling": null, "electron_polaron_binding_meV": null, "electron_polaron_mass_m_e": null, "hole_frohlich_coupling": null, "hole_polaron_binding_meV": null, "hole_polaron_mass_m_e": null, "mean_longitudinal_polar_phonon_meV": null}, "ground_state": {"method": "r²SCAN", "program": "dft", "energy_above_hull_meV_per_atom": 27, "magnetic_order": "none"}, "notes_on_the_results": {"notes": ["A vibration at Γ is imaginary, at 26i cm⁻¹, so the crystal would distort. That vibration's kinetic energy is 68% Ag and 20% O. The model can't be solved with that vibration. ε∞, which doesn't depend on the vibrations, is 3.40."]}, "run_times": {"this_property": ["r²SCAN DFPT Γ-point phonons, permittivity and Born charges with their ground state (12 atoms, 81 k-points, further k-points of its own for the field's response): 42 s on 16 vCPUs (Intel Xeon).", "r²SCAN single point with band energies (12 atoms, 64 k-points, bands at 77 k-points): 13 s on 4 vCPUs (Intel Xeon).", "r²SCAN single point with band energies (12 atoms, 64 k-points, bands at 189 k-points): 10 s on 16 vCPUs (Intel Xeon).", "Together these used 15 vCPU-minutes."]}}